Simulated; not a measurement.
{"formula": "Mg2HfO4", "space_group": "C2/m", "property": "point defect", "of": {"defect": "Cl on O's site", "site": ["O", "4i", 0.4478, 0, 0.2057]}, "method": {"name": "HSE06 supercell at one k-point, with the atoms held where r²SCAN left them after a search in PBEsol, and corrected for its size", "program": "VASP 6.6.1, with our DFT code for the band gap and the permittivities, and pydefect 0.10.1 for the correction"}, "notes": ["Charges from +1 to −1 were calculated, in a supercell of 63 atoms whose images lie 9.8 Å apart. There, at one mean-value k-point, away from Γ, VASP relaxed twelve defect structures with PBEsol, and then, with r²SCAN, the best at each charge that the defect held. A relaxation stops, often at its first step in the second functional, once it is predicted to gain under 4 meV more in the first or 8 meV in the second, and that gain is counted. One that runs out of steps may have up to 50 meV left. The size correction (after Kumagai and Oba) uses a static permittivity of 5.6 to 19.1 by axis. Of two sites it is on the one that is lowest at a charge of +1, by 0.44 eV in PBEsol. Its other charges were started only there, and on another site its levels may differ.", "Only the nearest neighbours are listed, so longer bonds may be left out.", "The remaining notes are on the crystal's structure and ground state.", "The gap in r²SCAN is typically 20 to 30% too narrow, by our tests."], "caution": "Some of these results are doubtful; see the notes after them.", "values": {"host_band_gap_eV": 5.49, "stable_charges": [1, 0], "further_charges_may_be_stable": true, "transition_levels": [{"charges": "+1/0", "above_valence_band_eV": null, "below_conduction_band_eV": null}]}, "structure": {"cell": {"a": 10.979, "b": 3.302, "c": 5.133, "beta": 106.39}, "sites": [["Mg", "4i", 0.3538, 0, 0.4777], ["Hf", "2a", 0, 0, 0], ["O", "4i", 0.1628, 0, 0.3217], ["O", "4i", 0.4478, 0, 0.2057]], "relaxed_in": "r²SCAN", "starting_structure": "a calculated one from the Alexandria database"}, "ground_state": {"method": "r²SCAN", "program": "our DFT code", "energy_above_hull_meV_per_atom": 90, "magnetic_order": "none"}, "notes_on_the_results": {"notes": ["VASP then ran HSE06 on two of the defect's structures and on the perfect cell, with the atoms held. Those are the states that were stable in r²SCAN or might become so, and the hybrid hasn't tested any other charge. The valence-band top is the perfect cell's highest level, moved by r²SCAN's step from its k-point to the true top, and the gap of 5.5 eV is HSE06's by our DFT code. These values leave out spin–orbit coupling, which hardly changes the ground state's gap.", "As the Fermi level rises through the gap, the defect's charge goes from +1 to 0. (+1/0) isn't settled: at a charge of 0, the study in r²SCAN, with self-interaction taken out, traps its electron, and the hybrid binds it less than that study does, and by under 0.6 eV if at all, on a structure from that study. It isn't known whether the defect can turn negative.", "Counting from the valence-band top, the study from r²SCAN's energies, in the same gap, has (+1/0) at 4.69 eV. That study's energy at a charge of 0 isn't plain r²SCAN's, whose self-interaction tends to spread a carrier. The trapped electron's energy is taken from its orbital, as calculated in the same structure without that carrier.", "At a charge of +1, it has 1 Mg at 2.29 Å and 2 Hf at 2.59 Å, where O had 2 Mg at 1.96 to 2.32 Å and 2 Hf at 2.12 Å (of which 1 Mg is now 3.20 Å away), and lies 0.8 Å off the site.", "With self-interaction taken out, the study in r²SCAN traps an electron 0.80 eV from the conduction-band bottom, at a charge of 0. Methods can differ by half an eV or more on such a carrier, even on one structure.", "At a charge of −1 the extra electrons spread widely from each of the search's usual starting structures that settled in PBEsol, whose conduction band lies too low. So four distorted starting structures were relaxed again at a k-point where that band lies 0.60 eV higher. The lowest structure that kept those electrons localised was relaxed in r²SCAN at the usual k-point, and kept them there too.", "These further numbers aren't settled. A state at a charge of 0 isn't counted, since a carrier is bound less than in r²SCAN with its self-interaction taken out. If it is counted, then by HSE06's own states, at +1 and 0, (+1/0) lies 0.21 eV below the conduction-band bottom.", "No starting structure put a second electron into the first one's distortion, so a state with two may lie lower than any here, which would deepen its level or add one.", "HSE06 often makes so wide a gap too narrow, by a few tenths of an eV or, in the widest, by over 2 eV, so levels may lie further from one edge or both than is given, and one just inside the true gap may be missed."], "on_the_method": {"known_error": "Twenty donors' levels were 0.13 eV from measured ones on average, but the eight deeper than 0.1 eV were 0.3 off and the worst 1.2."}}, "run_times": {"this_property": ["Our DFT code, r²SCAN single point (7 atoms, 120 k-points): 6 s on 4 vCPUs (AMD EPYC).", "Our DFT code, HSE06 single point with band energies (7 atoms, 72 k-points, bands at 1 k-point): 24 s on 16 vCPUs (AMD EPYC).", "Our DFT code, r²SCAN single point with band energies (7 atoms, 225 k-points, bands at 4 k-points): 8 s on 4 vCPUs (AMD EPYC).", "Our DFT code, r²SCAN DFPT Γ-point phonons, permittivity and Born charges with their ground state (7 atoms, 120 k-points, further k-points of its own for the field's response): 14 s on 16 vCPUs (AMD EPYC).", "pydefect, finite-size charge corrections, 16 runs: 2 to 4 s each on 4 vCPUs (AMD EPYC), summing to 48 s.", "Its runs, timed or not, include those on the perfect crystal, and the semilocal search for the defect's structures."]}}